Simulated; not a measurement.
{"formula": "Tl3Sc2CrSe6", "space_group": "C2/m", "property": "refractive index and optical absorption", "method": {"name": "r²SCAN+rVV10 by independent particles, moved to HSE06's gap, without excitons, local fields, phonons or spin–orbit coupling", "program": "dft", "known_error": "We have no test on magnets, and in our tests on 54 other crystals with direct gaps over 1.2 eV, it missed the refractive index measured below the gap by 3% on average."}, "notes": ["In a magnet one shift for all transitions is crude, and those within an ion's own shell, which colour many such crystals, are missing. If p, d or f levels of Tl form a band edge, spin–orbit coupling mixes them, which can brighten a weak or forbidden transition, though not one that parity forbids, and can shrink the spread between polarisations.", "Spin–orbit coupling, which is left out, narrows the band gap by an estimated 0.09 eV, and may move the onsets by as much.", "HSE06 can open a false gap in a magnetic chalcogenide, pnictide or intermetallic compound of V, Cr, Fe, Co or Ni that is really a metal, or make a real gap far too wide: in one of our tests three times the measured one.", "The onsets share the error of HSE06's gap. In our tests on 44 magnetic insulators of 3d metals, HSE06 missed the measured gap, mostly an edge of absorption, by 0.7 eV on average, and was usually too wide.", "The remaining notes are on the crystal's structure and ground state.", "r²SCAN+rVV10 can choose the wrong magnetic order, or give one to a crystal that really has none."], "caution": "Some of these results are doubtful; see the notes after them.", "structure": {"cell": {"a": 6.704, "b": 11.615, "c": 7.963, "beta": 106.25}, "sites": [["Tl", "2a", 0, 0, 0], ["Tl", "4g", 0, 0.327, 0], ["Sc", "4h", 0, 0.1664, 0.5], ["Cr", "2d", 0, 0.5, 0.5], ["Se", "4i", 0.2455, 0, 0.6954], ["Se", "8j", 0.2227, 0.3404, 0.6894]], "relaxed_in": "r²SCAN+rVV10", "starting_structure": "a calculated one from the Alexandria database"}, "values": {"refractive_index_at_long_wavelengths": 3.14, "electronic_permittivity": 9.89, "refractive_index_at_589_nm": 3.51, "refractive_index_at_589_nm_by_polarisation": {"along a": 3.4, "along b": 3.4, "perpendicular to the ab plane": 3.71}, "birefringence_at_long_wavelengths": 0.134, "birefringence_at_589_nm": 0.306, "abbe_number": null, "onset_of_direct_absorption_at_1_per_μm_eV": 1.26, "onset_above_band_gap_eV": 0.66, "onset_of_direct_absorption_at_10_per_μm_eV": 2.43, "direct_absorption_at_589_nm_per_μm": 6.8, "efficiency_of_an_ideal_solar_cell_0.5_μm_thick_by_direct_absorption_percent": 12.0}, "ground_state": {"method": "r²SCAN+rVV10", "program": "dft", "energy_above_hull_meV_per_atom": 20, "magnetic_order": "antiferromagnetic"}, "notes_on_the_results": {"notes": ["Every transition is moved up by 0.28 eV, which makes the least direct gap 0.79 eV, as in HSE06. The band gap in HSE06 is 0.59 eV, and without phonons nothing is absorbed between the two.", "The transition across r²SCAN+rVV10's least direct gap is weak: its Kane energy 2|p|²/m is 0.06 eV, as a mean over polarisations. The first transition at that point whose mean Kane energy is 1 eV or more lies 1.90 eV higher.", "Direct absorption that is under 1 per μm, but can still matter in a thick piece, begins at the least direct gap of 0.79 eV.", "Some polarisation reaches 1 per μm at 1.11 eV, and at 1.36 eV all of them do, a spread of 0.26 eV. The first polarisation lies at 18° from c and the last at 39° from a, 85° apart.", "Up to 8 eV, the mean ε₂, smoothed by 0.1 eV, has a peak of 16 at 4.3 eV.", "Light of 589 nm lies above the direct gap, so the index there is the real part of a complex one, which we haven't tested and which can change fast with the wavelength. The mean index rises by 0.3045 from 656 to 486 nm, for an Abbe number of 8.2, which doesn't count, since the crystal absorbs at or near those wavelengths.", "Sunlight (AM1.5G) offers 62.5 mA/cm² above the band gap of 0.59 eV, of which a film 500 nm thick on a mirror, with no reflection at its front, absorbs 41.1 by direct transitions. With only the radiative loss of a perfect absorber with that gap, a film's efficiency would be 12.0%.", "The remaining notes are on the crystal's structure and ground state.", "The ground state's band edges weren't searched for again with spin–orbit coupling, so its gap with that may be too wide.", "Calculated moments can open a gap as narrow as this crystal's in one that is really a metal, as r²SCAN's do in TaSe₂, though a real gap may also be wider."]}, "run_times": {"this_property": ["HSE06 single point with band energies, 3 runs (24 atoms, 12 k-points, bands at 5 k-points, spin-polarised): 67 s to 2.0 min each on 32 vCPUs (Intel Xeon), summing to 4.3 min.", "PBEsol+U single point, 6 runs (24 atoms, 9 k-points, spin-polarised): 23 to 36 s each on 4 vCPUs (Intel Xeon), summing to 3.0 min.", "PBEsol+U search for the lowest filling of the orbitals (24 atoms, 9 k-points, spin-polarised, light settings): 5.6 min on 4 vCPUs (Intel Xeon).", "r²SCAN+rVV10 single point with independent-particle optics (24 atoms, 180 k-points, 90-point k-mesh for the optics, 310 bands, k·p interpolation between the k-points, spin-polarised): 2.4 min on 16 vCPUs (AMD EPYC).", "r²SCAN+rVV10 single point with independent-particle optics (24 atoms, 180 k-points, 1 k-point for the optics, 66 empty bands, spin-polarised): 2.4 min on 16 vCPUs (Intel Xeon).", "Together these used 4.2 vCPU-hours."]}}